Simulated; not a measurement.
{"material": "amorphous In₇₈Zn₂₂ oxide", "family": "amorphous oxide semiconductors", "design": {"base": "In", "second": "Zn", "second_percent": 22, "third": null, "third_percent": 0, "fourth": null, "fourth_percent": 0}, "nominal_atomic_percent": {"In": 32.64, "O": 58.16, "Zn": 9.21}, "method": "The learned potential PET-MAD-S 1.6 cooled 6 melts of about 98 atoms (starting temperature 3100 to 3400 K) at 69 to 75 K/ps, with its pressure corrected to DFT's, to 45% of their starting temperature, and then to 300 K in a few ps. r²SCAN+rVV10 then relaxed each glass's atoms and volume at 0 K. Springs kept the hot anions from pairing. So fast a quench leaves more disorder than a real glass has, and the composition may really crystallise or unmix. VASP then calculated the cells in r²SCAN+rVV10 at one k-point, without spin. A cell counts as relaxed if no force is over 0.15 eV/Å. A learned potential proposes how the ions follow a strain or a field, and directions in which it slides are pinned. That can leave one cell's modulus a fifth too high. The moduli are Voigt's averages, an upper bound. Neighbours are counted within 1.32 times the cation's usual distance to its three nearest anions, and their means are over the cations. The mean bond length averages each kind of bond's median. The formation energy is from the elements' crystals and molecules, whose runs had their own cutoff and k-meshes, with no correction. The electrons' responses are plain r²SCAN's. ε∞ is from our DFT code, by perturbation theory on a 3×3×3 mesh, with the cells as VASP had relaxed them. The ions' part of κ is VASP's, with Born charges from a finite field at one k-point. The spectrum is VASP's, of independent electrons on a 3×3×3 mesh, with the empty bands raised by HSE06's shift. Tauc's line is fitted where α is 30,000 to 200,000 per cm, and no gap is given where it ends well below the cells' lowest transitions. The index is at 633 nm, from our DFT code's ε∞, with that spectrum's dispersion.", "check_against_measurements": {"summary": "Against measurements on dense films and bulk glasses of oxides and oxynitrides, this method's mean error, and its root-mean-square error in a change, were: density 1% low and 5% (45 cases); Young's modulus 18% low and 21% (29 cases); index 1% high and 3% (34 cases); dielectric constant κ 3% low and 37% (76 cases); Tauc gap 13% low and 23% (31 cases, and 1 with no value). Over amorphous materials of all sorts, they were 1% high and 2% for 50 bond lengths, and 1% high and 13% for 53 coordination numbers. No formation energy or thermal conductivity was compared. Those cases had ε∞ from VASP's finite field at one k-point, so the index and κ with our DFT code's ε∞ haven't been compared with measurements.", "properties": {"density": {"bar": "met", "least_change_taken_as_resolved": "12%"}, "Young's modulus": {"bar": "missed, with an error in a change of 21% (23% among films), against a bar of 11% and 64% for predicting no change", "least_change_taken_as_resolved": "26%"}, "refractive index": {"bar": "missed, with an error in a change of 4.1% among films, against a bar of 3.5% and 19% for predicting no change", "least_change_taken_as_resolved": "7%"}, "dielectric constant κ": {"bar": "missed, with an error in a change of 37% (45% among films), against a bar of 15% and 90% for predicting no change", "least_change_taken_as_resolved": "57%"}, "mean bond length": {"bar": "missed, with an error in a change of 2.7% among films, against a bar of 2% and 22% for predicting no change", "least_change_taken_as_resolved": "4%"}, "mean coordination number": {"bar": "missed, with an error in a change of 13% (15% among films), against a bar of 10% and 69% for predicting no change", "least_change_taken_as_resolved": "17%"}}}, "density_g_per_cm3": {"mean": 6.697, "standard_error": 0.029, "cells": 6}, "youngs_modulus_gpa": {"mean": 110.025, "standard_error": 3.351, "cells": 6}, "refractive_index": {"mean": 2.214, "standard_error": 0.006, "cells": 4}, "static_dielectric_constant": {"mean": 15.906, "standard_error": 0.195, "cells": 4}, "mean_coordination": {"mean": 5.317, "standard_error": 0.033, "cells": 6}, "mean_bond_length_angstrom": {"mean": 2.132, "standard_error": 0.003, "cells": 6}, "formation_energy_ev_per_atom": {"mean": -1.74, "standard_error": 0.003, "cells": 6}, "reuss_lower_bound_on_youngs_modulus_gpa": 102.391, "neighbours": {"In": {"O": {"number": 5.599, "median_distance_angstrom": 2.162}}, "O": {"In": {"number": 3.143, "median_distance_angstrom": 2.162}, "Zn": {"number": 0.681, "median_distance_angstrom": 1.996}}, "Zn": {"O": {"number": 4.315, "median_distance_angstrom": 1.996}}}, "notes_on_the_results": {"remarks": ["HSE06's highest filled and lowest empty levels at Γ, which may be a defect's, lie 2.12, 2.08, 2.10, 2.02 eV apart in the cells. It puts the six levels on each side of the gap 1.12 eV further apart, on average, than r²SCAN does.", "No Tauc gap is given, since the fitted line ends below the cells' lowest transitions.", "The cells' own indices are 2.212, 2.205, 2.208, 2.231, and those cells' mean density is 6.666 g/cm³."]}, "run_times": ["melt and quench on the learned potential PET-MAD-S 1.6, 5 runs (98 atoms): 2,101 to 2,844 s each on 16 vCPUs (AMD EPYC, Intel Xeon).", "melt and quench on the learned potential PET-MAD-S 1.6 (98 atoms): 6,493 s on 4 vCPUs (AMD EPYC).", "r²SCAN response to a field in our DFT code, 4 runs (98 atoms): 29 to 30 s each on one H100."]}